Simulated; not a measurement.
{"film": "amorphous In–Ga–Zn oxide (In:Ga:Zn = 1:2:1)", "defect": "none", "method": "Plane-wave PAW DFT in VASP 6.6.1, with the potentials In_d, Ga_d_GW, Zn, O and H, at 450 eV, in a periodic amorphous cell of about 72 metal atoms, made self-consistent at the one k-point (¼, ¼, ¼). Each run begins with a rough one in PBEsol, which in a charged cell gives a BRMIX warning, as it starts from neutral atoms. Every run is a single point at a structure that r²SCAN relaxed in our DFT code, in a cell that a learned potential had quenched. r²SCAN and LAK are meta-GGAs, and HSE06 is a screened hybrid. A shift is a core electron's binding energy, as XPS sees it, less its element's mean in the perfect cell. An initial-state shift has no hole, and is that of the depth of r²SCAN's 1s level, for the metals too. A shift with the hole comes from the cost in total energy of taking an electron from one atom's O 1s, In 3d, Ga 2p or Zn 2p shell and out of the cell, while the valence electrons relax, without spin, and the atoms and the other core electrons are held. That cost less the 1s level's depth is set against its mean over eight O, or two atoms of that metal, drawn at random from the perfect cell, and the difference is added to the initial-state shift. So a cell's drawn atoms of one element have the same mean shift in every method, and the methods' agreement on the metals is partly by construction. The crystals were relaxed in r²SCAN in VASP, and then run likewise. In, Ga and Zn count as bonded to O within 2.65, 2.35 and 2.5 Å, and to H within 2.45, 2.2 and 2.25, and H to O within 1.3.", "film's_making": "The film is modelled by 8 cubic, periodic and stoichiometric cells of 171 atoms, with no surface and no hydrogen of their own. A learned potential cooled each from a melt, at 10 K/ps from 1,900 to 700 K, at no pressure. r²SCAN relaxed the cells to zero pressure, though a cube keeps a shear stress of about 1 GPa, and aged them: it put a vacancy (neutral, and +2) or a proton at each O, or a hydride beside each metal atom, relaxed, undid that and relaxed again, and kept any form that was over 0.04 eV lower with no O–O or metal–metal bond. A wider search can still find lower ones. A sputtered or ALD film isn't made so, and its structure may differ.", "known_errors": "An initial-state shift can have the wrong sign beside a defect: in our first 450 or so defects, r²SCAN's hole added 0.4 to 1.0 eV at a hydroxyl, and took 0.3 to 1.0 eV from a metal with trapped electrons, 0.2 ± 0.1 from a hydride's metal and 0.1 ± 0.2 from an O beside a vacancy. Beside a charged defect that was alone, with no free carriers, the shifts would be roughly 0.2 eV higher for each positive charge and lower for each negative one, which can be 100% of them, and that isn't added. The few drawn atoms leave the zero of the shifts with a hole unsure by about 0.04 eV, or 8% of a shift of 0.5 eV. In five defects' cells, a cutoff of 600 eV or four k-points moved r²SCAN's shifts by at most 0.01 eV, or 2% of their mean size. Between gases, such shifts were within about 5% of those of PySCF with all electrons, though each metal had only two or three gases. No larger cell was tried, and no second code has repeated a film.", "lab_check": "Against hydroxyls' measured O 1s shifts in eight crystalline hydroxides and oxyhydroxides, r²SCAN's were 14% (0.16 eV) off on average, mostly too small, which passes our bar of 25%. LAK's and HSE06's were 12% off. In amorphous InGaZnO₄, ZnGa₂O₄ and ZnAl₂O₄, seven separations of O 1s from a metal's line, less the same in that metal's own oxide, were 92% (0.23 eV) off in r²SCAN, which misses that bar, though the sources themselves scatter by 0.1 to 0.3 eV. The shifts of metal–metal bonds in GaSe and InSe had the right sign and were 33% too small, but are too few for a test. No shift at a vacancy or a hydride was checked.", "series": "XPS shifts: perfect cells of amorphous In–Ga–Zn oxide (In:Ga:Zn = 1:2:1)", "cell": {"name": "cell 4", "atoms": "In18 Ga36 Zn18 O99", "side_Å": 12.97, "film's_density_g/cm³": 5.66}, "atoms": [{"line": "In 3d of atom 0", "neighbours": "O at 2.08, 2.10, 2.10, 2.16, 2.22 and 2.48 Å; nearest metal In at 3.20 Å", "initial-state_shift_in_r²SCAN_eV": -0.37, "shift_with_the_hole_eV": {"r²SCAN": -0.29, "LAK": -0.32, "HSE06": -0.31}}, {"line": "In 3d of atom 13", "neighbours": "O at 2.15, 2.15, 2.17, 2.18 and 2.18 Å; nearest metal Zn at 2.90 Å", "initial-state_shift_in_r²SCAN_eV": 0.68, "shift_with_the_hole_eV": {"r²SCAN": 0.59, "LAK": 0.62, "HSE06": 0.62}}, {"line": "Ga 2p of atom 20", "neighbours": "O at 1.79, 1.85, 1.87 and 1.94 Å; nearest metal Zn at 3.06 Å", "initial-state_shift_in_r²SCAN_eV": -0.02, "shift_with_the_hole_eV": {"r²SCAN": -0.02, "LAK": -0.03, "HSE06": -0.03}}, {"line": "Ga 2p of atom 29", "neighbours": "O at 1.82, 1.83, 1.91 and 1.94 Å; nearest metal Zn at 3.16 Å", "initial-state_shift_in_r²SCAN_eV": 0.31, "shift_with_the_hole_eV": {"r²SCAN": 0.32, "LAK": 0.33, "HSE06": 0.33}}, {"line": "Zn 2p of atom 67", "neighbours": "O at 1.91, 1.94, 1.97 and 1.99 Å; nearest metal Ga at 2.85 Å", "initial-state_shift_in_r²SCAN_eV": -0.24, "shift_with_the_hole_eV": {"r²SCAN": -0.24, "LAK": -0.26, "HSE06": -0.25}}, {"line": "Zn 2p of atom 71", "neighbours": "O at 1.90, 1.95, 2.06 and 2.08 Å; nearest metal Ga at 2.73 Å", "initial-state_shift_in_r²SCAN_eV": 0.16, "shift_with_the_hole_eV": {"r²SCAN": 0.16, "LAK": 0.19, "HSE06": 0.17}}, {"line": "O 1s of atom 81", "neighbours_(and_how_many_O_each_metal_has)": "Ga at 1.89 Å (4 O), In at 2.14 Å (6 O), In at 2.18 Å (5 O), In at 2.47 Å (6 O)", "initial-state_shift_in_r²SCAN_eV": 0.39, "shift_with_the_hole_eV": {"r²SCAN": 0.23, "LAK": 0.25, "HSE06": 0.25}}, {"line": "O 1s of atom 91", "neighbours_(and_how_many_O_each_metal_has)": "Ga at 1.80 Å (4 O), In at 2.05 Å (6 O), In at 2.26 Å (5 O)", "initial-state_shift_in_r²SCAN_eV": -0.48, "shift_with_the_hole_eV": {"r²SCAN": -0.43, "LAK": -0.41, "HSE06": -0.43}}, {"line": "O 1s of atom 97", "neighbours_(and_how_many_O_each_metal_has)": "Ga at 1.90 Å (4 O), Zn at 1.99 Å (4 O), In at 2.13 Å (6 O), In at 2.20 Å (6 O)", "initial-state_shift_in_r²SCAN_eV": 0.58, "shift_with_the_hole_eV": {"r²SCAN": 0.52, "LAK": 0.52, "HSE06": 0.54}}, {"line": "O 1s of atom 100", "neighbours_(and_how_many_O_each_metal_has)": "Ga at 1.83 Å (4 O), Ga at 1.85 Å (4 O), In at 2.32 Å (6 O)", "initial-state_shift_in_r²SCAN_eV": 0.11, "shift_with_the_hole_eV": {"r²SCAN": 0.23, "LAK": 0.25, "HSE06": 0.24}}, {"line": "O 1s of atom 115", "neighbours_(and_how_many_O_each_metal_has)": "Ga at 1.88 Å (4 O), Zn at 1.92 Å (4 O), Zn at 1.95 Å (4 O)", "initial-state_shift_in_r²SCAN_eV": -0.25, "shift_with_the_hole_eV": {"r²SCAN": -0.24, "LAK": -0.26, "HSE06": -0.29}}, {"line": "O 1s of atom 131", "neighbours_(and_how_many_O_each_metal_has)": "Ga at 1.84 Å (4 O), Zn at 1.95 Å (4 O), Ga at 1.98 Å (5 O)", "initial-state_shift_in_r²SCAN_eV": -0.06, "shift_with_the_hole_eV": {"r²SCAN": -0.03, "LAK": -0.05, "HSE06": -0.07}}, {"line": "O 1s of atom 165", "neighbours_(and_how_many_O_each_metal_has)": "Ga at 1.91 Å (5 O), Ga at 1.94 Å (4 O), Zn at 2.04 Å (4 O), In at 2.14 Å (6 O)", "initial-state_shift_in_r²SCAN_eV": 0.71, "shift_with_the_hole_eV": {"r²SCAN": 0.73, "LAK": 0.73, "HSE06": 0.76}}, {"line": "O 1s of atom 170", "neighbours_(and_how_many_O_each_metal_has)": "Ga at 1.83 Å (4 O), In at 2.10 Å (6 O), In at 2.14 Å (5 O)", "initial-state_shift_in_r²SCAN_eV": -0.01, "shift_with_the_hole_eV": {"r²SCAN": -0.04, "LAK": -0.04, "HSE06": -0.02}}], "initial-state_shifts_of_all_its_atoms_in_r²SCAN_eV": {"In": {"atoms": 18, "standard_deviation": 0.27, "least": -0.52, "most": 0.68, "mean_by_neighbours,_where_three_or_more_have_them": {"the 7 with 5 O": 0.09, "the 11 with 6 O": -0.05}}, "Ga": {"atoms": 36, "standard_deviation": 0.25, "least": -0.56, "most": 0.48, "mean_by_neighbours,_where_three_or_more_have_them": {"the 25 with 4 O": 0.02, "the 11 with 5 O": -0.06}}, "Zn": {"atoms": 18, "standard_deviation": 0.29, "least": -0.56, "most": 0.46, "mean_by_neighbours,_where_three_or_more_have_them": {"the 17 with 4 O": 0.03}}, "O": {"atoms": 99, "standard_deviation": 0.37, "least": -0.87, "most": 0.71, "mean_by_neighbours,_where_three_or_more_have_them": {"the 18 with Ga2Zn": -0.01, "the 8 with Ga3": 0.41, "the 4 with GaZn2": -0.37, "the 6 with In2Ga": -0.18, "the 8 with In2GaZn": 0.11, "the 3 with In2Zn": -0.34, "the 6 with In3Ga": 0.21, "the 19 with InGa2": -0.04, "the 5 with InGa2Zn": 0.07, "the 6 with InGaZn": -0.24, "the 3 with InGaZn2": -0.03}}}, "mean_binding_energy_of_O_1s_less_a_metal_line's,_less_the_same_in_its_crystalline_oxide_eV": {"In 3d, against In₂O₃": {"r²SCAN": 0.13, "LAK": 0.12, "HSE06": 0.09}, "Ga 2p, against β-Ga₂O₃": {"r²SCAN": -0.24, "LAK": -0.22, "HSE06": -0.25}, "Zn 2p, against ZnO": {"r²SCAN": -0.25, "LAK": -0.18, "HSE06": -0.21}}, "mean_seconds_for_one_hole_on_16_vCPUs,_with_the_last_two_starting_from_r²SCAN's_orbitals": {"the start in PBEsol": 273, "r²SCAN": 441, "LAK": 463, "HSE06": 2671}, "run_times": ["r²SCAN ground state, with core levels and field gradients, in VASP (171 atoms): 1,137 s on 16 vCPUs (AMD EPYC).", "single points with a core hole in r²SCAN, then LAK, then HSE06, in VASP, 14 runs (171 atoms): 2,785 to 5,059 s each on 16 vCPUs (AMD EPYC, Intel Xeon).", "LAK ground state, with core levels and field gradients, in VASP (171 atoms): 567 s on 16 vCPUs (Intel Xeon).", "HSE06 ground state, with core levels and field gradients, in VASP (171 atoms): 3,365 s on 16 vCPUs (AMD EPYC)."]}